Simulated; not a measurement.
{"material": "amorphous Ge₉Se₈₀S₁₁", "family": "selector and phase-change alloys", "design": {"base": "Se", "second": "S", "second_percent": 11, "third": "Ge", "third_percent": 9, "fourth": null, "fourth_percent": 0}, "nominal_atomic_percent": {"Ge": 9.0, "S": 11.0, "Se": 80.0}, "method": "One cell of this glass, which learned potentials quenched from the melt and DFT then relaxed. One cell's values scatter about the glass's. The melts were cooled under a load, which was chosen to bring six trial glasses near their measured densities. So fast a quench leaves more disorder than a real glass has, and the composition may really crystallise or unmix. VASP then calculated the cells in r²SCAN+rVV10 at one k-point, without spin. A cell counts as relaxed if no force is over 0.15 eV/Å. A learned potential proposes how the ions follow a strain or a field, and directions in which it slides are pinned. That can leave one cell's modulus a fifth too high. The moduli are Voigt's averages, an upper bound. Neighbours are counted within 0.4 Å of the sum of their covalent radii but not across four-membered rings, and their means are over the atoms. The mean bond length averages each kind of bond's median. The formation energy is from the elements' crystals and molecules, whose runs had their own cutoff and k-meshes, with no correction. The electrons' responses are plain r²SCAN's. The spectrum is of independent electrons on a finer mesh, with the empty bands raised by HSE06's shift. Tauc's line is fitted where α is 100,000 to 400,000 per cm. The index is at 1550 nm, from that spectrum alone. The index leaves out the defects' absorption, below the Tauc gap or under 0.25 eV in r²SCAN. A nearly gapless cell's index can be a fifth from the others'.", "check_against_measurements": {"summary": "Against measurements on chalcogenide films and glasses, this method's mean error, and its root-mean-square error in a change, were: density 3% low and 4% (32 cases, and 1 with no value); Young's modulus 14% low and 20% (32 cases); index 7% high and 11% (18 cases); dielectric constant κ 4% high and 24% (8 cases, and 2 with no value); Tauc gap 22% low and 29% (27 cases). Over amorphous materials of all sorts, they were 1% high and 2% for 50 bond lengths, and 1% high and 13% for 53 coordination numbers. Between like materials the Tauc gap did no better than predicting no change. There were too few cases to judge dielectric constant κ. No formation energy or thermal conductivity was compared.", "properties": {"density": {"bar": "met", "least_change_taken_as_resolved": "10%"}, "Young's modulus": {"bar": "missed, with an error in a change of 20%, against a bar of 13% and 44% for predicting no change", "least_change_taken_as_resolved": "22%"}, "refractive index": {"bar": "missed, with an error in a change of 11%, against a bar of 3.5% and 22% for predicting no change", "least_change_taken_as_resolved": "13%"}, "mean bond length": {"bar": "missed, with an error in a change of 2.7% among films, against a bar of 2% and 22% for predicting no change", "least_change_taken_as_resolved": "4%"}, "mean coordination number": {"bar": "missed, with an error in a change of 13% (15% among films), against a bar of 10% and 69% for predicting no change", "least_change_taken_as_resolved": "17%"}}, "failed": {"Tauc gap, between like materials": "an error in a change of 29%, against a bar of 9% and 24% for predicting no change"}}, "atoms_in_the_cell": {"Ge": 9, "S": 11, "Se": 80}, "density_g_per_cm3": 3.973, "youngs_modulus_gpa": 11.699, "mean_coordination": 2.18, "mean_bond_length_angstrom": 2.334, "formation_energy_ev_per_atom": 0.01, "static_dielectric_constant": 7.1, "refractive_index": 2.473, "tauc_gap_ev": 1.564, "bulk_modulus_gpa": 8.986, "shear_modulus_gpa": 4.559, "electronic_dielectric_constant": 6.101, "hse06_gap_between_levels_at_gamma_ev": 1.957, "failures": [], "structure_from_the_learned_potential": {"cubic_cell_side_angstrom": 14.554, "positions_angstrom": {"Ge": [[2.78, 10.842, 0.156], [6.894, 14.419, 12.009], [11.217, 8.521, 12.144], [5.073, 12.458, 13.367], [0.398, 3.769, 12.235], [11.729, 5.235, 11.369], [1.86, 4.571, 9.672], [9.541, 9.58, 0.284], [0.449, 5.971, 6.726]], "S": [[6.294, 8.968, 7.513], [1.092, 7.97, 0.736], [6.789, 3.045, 5.295], [6.418, 14.03, 14.183], [12.643, 6.474, 9.752], [11.094, 3.271, 10.528], [13.333, 4.546, 7.149], [8.636, 2.108, 0.234], [3.641, 2.574, 6.978], [13.492, 11.33, 4.456], [8.21, 2.995, 8.539]], "Se": [[0.788, 2.833, 2.949], [3.427, 4.325, 0.569], [5.354, 12.062, 4.553], [12.492, 14.354, 10.655], [10.282, 12.8, 4.191], [9.406, 9.394, 5.859], [6.296, 6.465, 13.63], [13.936, 9.489, 7.405], [6.66, 10.181, 4.314], [9.987, 3.818, 0.442], [1.006, 2.112, 13.827], [1.33, 9.321, 13.539], [3.866, 6.499, 5.919], [9.897, 6.538, 12.101], [10.246, 8.336, 7.741], [7.705, 6.014, 6.695], [5.904, 0.815, 3.085], [0.054, 3.044, 10.012], [2.771, 12.982, 13.69], [13.47, 1.118, 14.313], [3.927, 1.669, 12.518], [12.363, 13.227, 5.074], [8.866, 3.537, 10.532], [5.331, 8.569, 3.168], [5.793, 12.496, 11.12], [2.379, 13.816, 6.83], [0.842, 11.335, 10.672], [7.53, 0.851, 8.465], [12.206, 12.798, 12.443], [5.141, 6.849, 10.244], [4.295, 0.486, 7.355], [11.812, 9.072, 14.366], [13.583, 7.724, 5.936], [8.179, 9.595, 12.851], [2.098, 5.148, 5.182], [12.314, 13.065, 8.733], [7.914, 1.49, 4.27], [9.823, 0.45, 13.9], [9.842, 10.284, 11.339], [13.132, 4.915, 13.239], [9.002, 14.14, 7.11], [10.926, 9.119, 4.073], [2.288, 5.177, 11.918], [13.271, 8.205, 10.983], [10.037, 12.525, 8.478], [1.827, 13.465, 10.548], [11.102, 12.685, 1.906], [5.085, 10.817, 7.83], [2.132, 10.737, 2.484], [4.897, 7.861, 12.313], [9.213, 0.065, 11.643], [0.455, 11.052, 5.979], [11.642, 4.098, 3.964], [5.105, 5.902, 1.005], [5.915, 1.929, 11.342], [6.247, 13.166, 2.613], [3.491, 8.388, 4.563], [13.867, 2.539, 6.269], [4.561, 2.298, 0.156], [0.206, 9.407, 2.142], [8.45, 7.908, 1.582], [2.84, 1.938, 3.67], [10.209, 7.204, 2.971], [9.265, 11.911, 0.751], [10.007, 6.046, 7.216], [11.608, 2.909, 1.942], [7.551, 5.038, 4.577], [5.133, 10.431, 0.059], [7.004, 8.108, 9.389], [0.796, 13.647, 2.942], [1.433, 6.694, 8.728], [11.832, 1.566, 6.778], [2.584, 9.811, 10.307], [13.995, 1.044, 3.656], [2.616, 0.258, 2.026], [0.948, 14.388, 8.594], [13.881, 13.377, 13.964], [10.328, 3.079, 5.574], [3.96, 3.746, 8.81], [2.952, 9.882, 7.987]]}}, "structure_relaxed_by_dft": {"cubic_cell_side_angstrom": 14.52, "positions_angstrom": {"Ge": [[2.742, 10.749, 0.131], [6.804, 14.452, 11.956], [11.323, 8.525, 12.114], [5.017, 12.392, 13.253], [0.553, 3.698, 12.308], [11.726, 5.213, 11.421], [2.137, 4.583, 9.846], [9.57, 9.87, 0.098], [0.475, 5.905, 6.947]], "S": [[6.407, 9.039, 7.435], [1.085, 7.883, 0.788], [6.682, 3.051, 5.284], [6.44, 13.886, 14.108], [12.589, 6.457, 9.766], [10.889, 3.258, 10.734], [13.272, 4.516, 7.347], [8.459, 2.631, 0.124], [3.482, 2.534, 7.103], [13.376, 10.973, 4.564], [8.257, 3.159, 8.338]], "Se": [[0.582, 2.78, 3.12], [3.938, 4.113, 0.902], [5.402, 11.963, 4.668], [12.293, 14.455, 10.37], [10.333, 12.642, 3.934], [9.884, 9.629, 5.555], [6.524, 5.55, 13.047], [14.201, 9.503, 7.63], [6.646, 10.057, 4.353], [10.041, 4.133, 0.472], [1.075, 2.085, 14.003], [1.29, 9.195, 13.522], [3.803, 6.54, 6.008], [9.988, 6.562, 12.314], [10.206, 8.368, 7.543], [7.582, 6.184, 6.292], [5.714, 0.731, 3.185], [0.446, 2.917, 10.065], [2.719, 12.905, 13.641], [13.549, 1.091, 0.03], [3.841, 1.601, 12.562], [12.248, 12.883, 5.169], [8.753, 3.794, 10.346], [5.246, 8.512, 3.173], [5.692, 12.565, 10.985], [2.336, 13.744, 6.865], [0.834, 11.185, 10.662], [7.406, 1.079, 8.376], [11.947, 13.178, 12.346], [5.091, 7.01, 10.065], [4.131, 0.445, 7.665], [11.84, 9.288, 14.313], [13.575, 7.711, 6.281], [8.262, 9.666, 12.601], [2.071, 5.102, 5.334], [11.977, 12.911, 8.644], [7.774, 1.461, 4.267], [9.512, 0.828, 13.913], [9.973, 10.202, 11.086], [13.165, 4.759, 13.236], [8.738, 14.191, 7.029], [11.149, 8.664, 3.853], [2.417, 5.178, 12.135], [13.395, 8.081, 11.026], [9.645, 12.589, 8.522], [1.583, 13.413, 10.512], [11.329, 12.804, 1.719], [5.225, 10.862, 7.894], [2.123, 10.692, 2.46], [5.271, 7.48, 12.307], [9.11, 0.35, 11.632], [0.54, 10.96, 5.923], [11.581, 4.129, 3.973], [5.934, 5.383, 0.745], [5.819, 2.01, 11.383], [6.077, 13.065, 2.619], [3.406, 8.385, 4.58], [13.747, 2.504, 6.415], [4.621, 1.962, 0.27], [0.207, 9.32, 2.178], [8.269, 8.438, 1.519], [2.644, 1.847, 3.752], [9.814, 7.128, 2.693], [9.431, 12.229, 0.529], [9.937, 6.17, 6.869], [11.523, 2.974, 1.91], [7.398, 4.978, 4.335], [5.104, 10.347, 14.468], [7.127, 8.054, 9.259], [0.567, 13.549, 3.052], [1.525, 6.676, 8.919], [11.683, 1.571, 6.795], [2.705, 9.813, 10.346], [13.786, 0.959, 3.813], [2.429, 0.144, 2.144], [0.661, 14.11, 8.493], [13.787, 13.406, 13.734], [10.225, 3.137, 5.541], [4.158, 3.885, 8.683], [3.075, 9.958, 8.008]]}}, "run_times": ["melt and quench on a learned NEP in LAMMPS, and an anneal on PET-MAD-S 1.6, 6 runs (100 atoms): 1,075 to 1,105 s each on 4 vCPUs (AMD EPYC).", "r²SCAN+rVV10 relaxation in VASP, 6 runs (100 atoms): 767 to 5,186 s each on 16 vCPUs (AMD EPYC).", "r²SCAN response to a field in VASP, 4 runs (100 atoms): 1,126 to 3,431 s each on 16 vCPUs (AMD EPYC, Intel Xeon).", "r²SCAN+rVV10 force constants in VASP, 4 runs (100 atoms): 604 to 859 s each on 16 vCPUs (AMD EPYC, Intel Xeon).", "r²SCAN+rVV10 elastic constants in VASP, 6 runs (100 atoms): 1,054 to 2,179 s each on 16 vCPUs (AMD EPYC).", "HSE06 levels in VASP, 4 runs (100 atoms): 196 to 338 s each on 16 vCPUs (AMD EPYC, Intel Xeon).", "r²SCAN optical spectrum in VASP, 4 runs (100 atoms): 579 to 848 s each on 16 vCPUs (AMD EPYC)."]}